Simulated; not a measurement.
{"material": "amorphous SiO₂/largely crystalline HfO₂ with an oxide layer of 75% B and 25% Lu", "family": "dipole layers between amorphous silica and largely crystalline hafnia", "design": {"dopant": "Lu", "codopant": "B", "share": 75}, "added_cations_1e14_per_cm2": {"B": 5.44, "Lu": 1.81}, "method": "Learned potentials made this structure. NEP89 quenched the two films, and PET-MAD relaxed them, and then, with every mass set to 25 u, melted the middle of the stack at 5000 K, held it at 3200 K for 4.5 ps, cooled it to 1400 K in 9 ps and then to 100 K, and relaxed it. r²SCAN at 500 eV (PAW, Γ point, dipole correction) then relaxed it for up to 12 steps, towards 0.12 eV/Å. Atoms tagged 0 stayed where the potentials put them, and those tagged 2 moved as one body. The undoped stacks' and crystalline oxides' values were calculated beforehand in the DFT code, with the same PAW files. A threshold shift is the vacuum step of a blank, which is the same stack with a layer of HfO₂, less this stack's.", "check_against_measurements": "This method missed its check: for six elements, differences between mean shifts were 0.32 V off, where 0.25 was allowed and predicting no change gives 0.44. That supports a large change's direction, and not its size. The other quantities are unchecked. No measured shift was compared for B. No measured shift was compared for Lu.", "limits": "There is no silicon channel, gate metal or fixed charge, and the layer was put at the interface by hand. The potentials have no explicit long-range electrostatics. PET-MAD's energies favour large dipoles more than r²SCAN's do, so it probably exaggerates differences between layers. The slab's free faces can set its gap. The melt's height is fixed by an assumed volume for each oxide, which the added thickness mostly repeats.", "note": "This is one small glass. Its step scatters from glass to glass by 0.6 to 1.2 V, depending on the layer, so only the mean of many is a prediction. A state's shares are as the DFT code divides it among the atoms, and another division would give other shares.", "zero_of_the_shifts": "The blank only adds HfO₂ to HfO₂, which should shift nothing, yet its vacuum step lies 0.26 ± 0.05 V from that of the stack with no layer, for an unknown cause. So the zero of these shifts is unsure by about that much, and those from the blank were mostly more negative than the measured ones. This layer's mean shift is negative from the blank and positive from the stack with no layer, so the calculation doesn't show which way it moves a threshold.", "threshold_shift_of_all_cells_V": {"mean": -0.133, "standard_error": 0.079, "cells": 128, "mean_from_the_stack_with_no_layer": 0.132}, "r2SCAN": {"vacuum_step_hafnia_less_silica_eV": -2.488, "slab_gap_eV": 2.748, "highest_filled_state_shares": {"O": 0.93, "Si": 0.04, "Hf": 0.0, "B": 0.0, "Lu": 0.02}, "lowest_empty_state_shares": {"O": 0.39, "Si": 0.0, "Hf": 0.6, "B": 0.0, "Lu": 0.0}, "threshold_shift_V": 1.692, "largest_force_left_eV_per_angstrom": 0.098, "dopants": {"B": {"effective_coordination_number": 3.04, "oxygen_bond_angstrom": 1.38, "share_of_its_oxygens_on_Si": 0.44, "share_of_its_oxygens_on_Hf": 0.44}, "Lu": {"effective_coordination_number": 4.78, "oxygen_bond_angstrom": 2.206, "share_of_its_oxygens_on_Si": 0.58, "share_of_its_oxygens_on_Hf": 0.33}}, "Si_O_Si_bridges": 40, "oxygens_on_one_Si": 16, "O_O_bonds": 0}, "structure_from_the_learned_potentials": {"cell_angstrom": [10.5, 10.5, 29.0], "elements": "O Si O O Si O O O Si O O O Si Si O O Si O O Si Si Si O O O O O O O Si Si O O Si O Si Si O Si O O O O O O O Si O O Si O Si O Si O Si O O O Si O O O Si O O Si Si O O O O O O Hf O O Hf O Hf O Hf O O Hf O O O O O O Hf O O Hf Hf O O Hf O Hf O O O O O O Hf Hf Hf O Hf O Hf Hf O Hf O O O O Hf O O O Hf Hf O O Hf O O O Hf O O Hf O O O Hf O O O O O O O B O O O Lu O B B B B O O B Lu O O", "tags": "11101001111001111000000001101101110011010000100011111010011010010000101122212222121121212211212111112211211111222112112211221221122212111222122111111111111111111111", "positions_angstrom": [[9.355, 5.42, 14.538], [7.77, 5.464, 14.797], [5.955, 6.149, 9.29], [5.727, 4.44, 7.459], [3.698, 8.146, 11.695], [9.86, 3.636, 6.059], [4.069, 10.345, 7.798], [7.284, 8.265, 10.579], [9.573, 0.635, 11.446], [6.934, 3.831, 9.85], [5.388, 8.064, 14.74], [3.89, 1.062, 5.455], [5.192, 7.603, 6.243], [3.923, 0.761, 11.68], [1.226, 4.2, 9.925], [3.19, 5.776, 9.285], [1.57, 5.723, 9.328], [2.062, 2.992, 5.808], [9.553, 6.292, 6.217], [6.739, 4.906, 8.617], [4.602, 10.347, 6.253], [10.162, 10.208, 6.685], [0.714, 2.523, 7.996], [4.682, 3.587, 5.371], [3.867, 2.398, 7.714], [6.976, 6.158, 13.581], [9.758, 0.441, 13.003], [0.279, 1.008, 5.888], [8.912, 2.372, 8.964], [8.457, 8.603, 9.586], [3.622, 2.554, 6.094], [0.52, 6.336, 10.493], [5.49, 0.794, 11.918], [5.43, 6.717, 13.79], [6.201, 0.14, 6.42], [4.479, 6.776, 9.087], [0.385, 5.562, 14.039], [0.247, 1.378, 10.564], [4.22, 1.172, 8.74], [3.382, 1.112, 10.143], [7.399, 4.626, 5.483], [4.439, 8.884, 5.545], [8.222, 4.952, 7.93], [5.248, 6.187, 5.449], [5.771, 1.173, 9.142], [1.017, 6.368, 7.925], [5.783, 4.693, 5.866], [9.318, 7.638, 8.553], [0.618, 4.739, 12.652], [0.225, 4.812, 11.089], [3.534, 9.713, 12.002], [0.983, 9.316, 16.204], [7.344, 6.294, 16.127], [8.778, 4.847, 6.384], [4.86, 7.277, 12.39], [7.301, 9.563, 6.923], [8.658, 9.953, 6.144], [3.255, 1.82, 12.718], [0.696, 7.124, 13.898], [10.303, 7.266, 7.309], [8.202, 1.655, 11.243], [10.142, 0.188, 8.239], [4.367, 7.405, 7.614], [8.274, 3.048, 10.283], [7.586, 9.566, 8.526], [0.325, 8.695, 6.655], [10.347, 1.604, 9.007], [0.586, 2.57, 6.38], [9.261, 4.125, 10.988], [6.732, 8.081, 6.52], [9.177, 9.823, 10.55], [4.102, 7.98, 10.119], [8.764, 9.401, 21.614], [5.265, 6.678, 21.814], [1.766, 8.152, 23.199], [3.48, 0.303, 19.875], [3.507, 1.757, 23.623], [0.012, 0.316, 22.093], [5.258, 4.149, 21.617], [0.012, 5.565, 22.1], [3.303, 2.698, 19.969], [5.267, 8.152, 23.204], [3.651, 5.175, 19.942], [0.332, 7.922, 16.742], [7.013, 0.314, 22.1], [3.96, 6.76, 16.675], [7.011, 1.754, 23.628], [5.968, 2.39, 16.316], [0.015, 9.448, 23.566], [1.763, 6.678, 21.812], [5.616, 7.476, 18.84], [6.797, 1.1, 17.82], [1.762, 1.428, 21.807], [8.672, 0.187, 17.947], [8.759, 2.901, 23.204], [1.758, 9.38, 19.486], [3.391, 8.091, 20.197], [2.747, 3.774, 17.555], [4.237, 8.666, 16.182], [2.616, 2.906, 14.74], [1.759, 2.9, 23.201], [7.018, 9.448, 23.577], [2.451, 9.176, 15.537], [8.242, 2.127, 16.489], [3.514, 7.008, 23.623], [1.031, 10.333, 17.573], [5.558, 9.954, 17.458], [5.359, 3.767, 19.532], [7.043, 6.225, 18.046], [10.293, 6.681, 18.2], [0.011, 1.753, 23.624], [3.513, 5.565, 22.098], [8.764, 6.678, 21.812], [10.184, 1.42, 17.09], [1.833, 4.086, 19.225], [8.762, 1.431, 21.811], [8.889, 3.877, 19.508], [5.429, 4.836, 17.861], [3.517, 9.45, 23.575], [0.016, 7.006, 23.628], [8.408, 7.693, 18.598], [8.918, 9.439, 19.504], [5.27, 9.399, 21.618], [5.263, 1.427, 21.814], [7.025, 5.147, 19.931], [8.766, 8.152, 23.201], [7.012, 5.564, 22.102], [4.984, 1.784, 18.761], [10.456, 2.76, 18.702], [3.512, 0.314, 22.097], [7.002, 4.196, 23.578], [1.769, 9.399, 21.614], [10.474, 5.183, 19.958], [5.259, 2.902, 23.203], [6.923, 10.274, 19.828], [0.063, 0.084, 20.022], [5.047, 9.266, 19.423], [8.753, 4.151, 21.62], [7.016, 7.004, 23.629], [1.759, 4.149, 21.618], [3.586, 6.739, 18.622], [0.004, 4.196, 23.574], [3.508, 4.199, 23.575], [1.33, 4.832, 15.162], [1.334, 1.099, 13.904], [2.275, 7.545, 12.213], [7.234, 2.677, 19.153], [1.702, 6.027, 18.377], [1.32, 8.046, 13.074], [3.259, 8.858, 18.056], [10.484, 10.253, 15.292], [4.615, 5.473, 14.392], [6.724, 0.023, 10.53], [0.204, 8.124, 19.538], [1.463, 3.462, 15.325], [3.851, 1.586, 19.472], [2.392, 1.864, 13.749], [0.417, 0.002, 13.782], [0.99, 9.34, 13.162], [8.856, 5.147, 17.964], [7.196, 2.845, 15.887], [4.199, 4.315, 16.006], [0.534, 2.715, 15.938], [7.303, 3.905, 15.058]]}, "structure_after_r2SCAN": {"cell_angstrom": [10.5, 10.5, 29.0], "elements": "O Si O O Si O O O Si O O O Si Si O O Si O O Si Si Si O O O O O O O Si Si O O Si O Si Si O Si O O O O O O O Si O O Si O Si O Si O Si O O O Si O O O Si O O Si Si O O O O O O Hf O O Hf O Hf O Hf O O Hf O O O O O O Hf O O Hf Hf O O Hf O Hf O O O O O O Hf Hf Hf O Hf O Hf Hf O Hf O O O O Hf O O O Hf Hf O O Hf O O O Hf O O Hf O O O Hf O O O O O O O B O O O Lu O B B B B O O B Lu O O", "tags": "11101001111001111000000001101101110011010000100011111010011010010000101122212222121121212211212111112211211111222112112211221221122212111222122111111111111111111111", "positions_angstrom": [[9.301, 5.369, 14.495], [7.706, 5.201, 14.608], [5.953, 6.148, 9.293], [5.727, 4.44, 7.459], [3.701, 8.097, 11.642], [9.86, 3.636, 6.059], [4.069, 10.345, 7.798], [7.312, 8.231, 10.584], [9.565, 0.642, 11.412], [6.912, 3.822, 9.845], [5.361, 7.777, 14.619], [3.89, 1.062, 5.455], [5.192, 7.603, 6.243], [3.917, 0.694, 11.661], [1.218, 4.2, 9.904], [3.179, 5.796, 9.321], [1.561, 5.732, 9.328], [2.062, 2.992, 5.808], [9.553, 6.292, 6.217], [6.739, 4.906, 8.617], [4.602, 10.347, 6.253], [10.162, 10.208, 6.685], [0.714, 2.523, 7.996], [4.682, 3.587, 5.371], [3.867, 2.398, 7.714], [6.968, 5.942, 13.386], [9.801, 0.46, 12.966], [0.279, 1.008, 5.888], [8.904, 2.358, 8.965], [8.459, 8.596, 9.577], [3.622, 2.554, 6.094], [0.504, 6.329, 10.505], [5.48, 0.732, 11.936], [5.424, 6.49, 13.593], [6.201, 0.14, 6.42], [4.479, 6.776, 9.087], [0.334, 5.467, 14.0], [0.25, 1.393, 10.564], [4.22, 1.172, 8.74], [3.376, 1.055, 10.14], [7.399, 4.626, 5.483], [4.439, 8.884, 5.545], [8.222, 4.952, 7.93], [5.248, 6.187, 5.449], [5.764, 1.18, 9.17], [1.017, 6.368, 7.925], [5.783, 4.693, 5.866], [9.318, 7.638, 8.553], [0.592, 4.647, 12.624], [0.207, 4.795, 11.059], [3.527, 9.65, 12.027], [0.918, 9.043, 16.063], [7.117, 5.882, 15.964], [8.778, 4.847, 6.384], [4.864, 7.152, 12.238], [7.301, 9.563, 6.923], [8.658, 9.953, 6.144], [3.229, 1.759, 12.685], [0.693, 7.017, 13.838], [10.303, 7.266, 7.309], [8.199, 1.662, 11.25], [10.142, 0.188, 8.239], [4.367, 7.405, 7.614], [8.251, 3.045, 10.268], [7.586, 9.566, 8.526], [0.325, 8.695, 6.655], [10.347, 1.604, 9.007], [0.586, 2.57, 6.38], [9.234, 4.135, 10.956], [6.732, 8.081, 6.52], [9.178, 9.828, 10.537], [4.092, 8.028, 10.066], [8.633, 8.977, 21.409], [5.134, 6.254, 21.608], [1.635, 7.729, 22.994], [3.366, -0.068, 19.664], [3.376, 1.333, 23.418], [-0.119, -0.108, 21.888], [5.127, 3.725, 21.412], [-0.119, 5.141, 21.895], [3.145, 2.311, 19.746], [5.136, 7.728, 22.999], [3.519, 4.793, 19.768], [0.247, 7.654, 16.581], [6.882, -0.11, 21.895], [3.806, 6.41, 16.434], [6.88, 1.33, 23.423], [5.907, 2.284, 16.128], [-0.116, 9.024, 23.361], [1.632, 6.254, 21.606], [5.511, 7.153, 18.619], [6.677, 0.805, 17.554], [1.63, 1.005, 21.602], [8.556, -0.106, 17.751], [8.628, 2.477, 22.999], [1.642, 8.991, 19.282], [3.281, 7.707, 19.982], [2.655, 3.484, 17.373], [4.133, 8.347, 16.0], [2.504, 2.814, 14.666], [1.628, 2.476, 22.995], [6.887, 9.024, 23.371], [2.359, 8.901, 15.346], [8.125, 1.73, 16.17], [3.383, 6.584, 23.418], [0.972, 10.033, 17.432], [5.437, 9.648, 17.239], [5.198, 3.42, 19.32], [6.941, 5.884, 17.892], [10.2, 6.346, 17.984], [-0.12, 1.33, 23.419], [3.382, 5.141, 21.893], [8.633, 6.255, 21.607], [10.056, 1.086, 16.798], [1.693, 3.71, 19.019], [8.631, 1.007, 21.606], [8.79, 3.507, 19.288], [5.228, 4.604, 17.736], [3.386, 9.027, 23.37], [-0.115, 6.582, 23.422], [8.296, 7.358, 18.372], [8.789, 9.101, 19.284], [5.139, 8.975, 21.413], [5.132, 1.003, 21.609], [6.893, 4.766, 19.737], [8.635, 7.728, 22.996], [6.881, 5.14, 21.896], [4.862, 1.437, 18.545], [10.351, 2.414, 18.499], [3.381, -0.109, 21.892], [6.871, 3.773, 23.373], [1.638, 8.976, 21.408], [10.344, 4.818, 19.766], [5.128, 2.478, 22.998], [6.806, 9.901, 19.643], [-0.065, -0.298, 19.832], [4.931, 8.918, 19.214], [8.622, 3.727, 21.415], [6.886, 6.58, 23.424], [1.628, 3.725, 21.412], [3.498, 6.342, 18.405], [-0.126, 3.772, 23.369], [3.377, 3.776, 23.37], [1.207, 4.703, 15.164], [1.426, 0.844, 13.941], [2.305, 7.456, 12.184], [7.118, 2.338, 18.896], [1.584, 5.689, 18.216], [1.3, 7.932, 12.99], [3.157, 8.472, 17.854], [10.419, 10.042, 15.195], [4.611, 5.211, 14.12], [6.729, -0.009, 10.525], [0.076, 7.76, 19.339], [1.335, 3.323, 15.273], [3.727, 1.215, 19.254], [2.373, 1.737, 13.716], [0.423, -0.13, 13.66], [0.869, 9.204, 12.992], [8.748, 4.804, 17.768], [7.151, 2.586, 15.61], [4.113, 4.145, 15.787], [0.388, 2.528, 15.788], [7.405, 3.591, 14.747]]}, "run_times": ["melt and quench of 2 cells with the learned potential PET-MAD, 64 runs (164 atoms): 1,990 to 3,538 s each on 4 vCPUs (AMD EPYC, Intel Xeon).", "r²SCAN relaxation, 128 runs (164 atoms): 103 to 1,039 s each on 16 vCPUs (AMD EPYC, Intel Xeon).", "HSE06 single point, 4 runs (164 atoms): 439 to 869 s each on 16 vCPUs (AMD EPYC, Intel Xeon)."]}